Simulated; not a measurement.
{"formula": "AgNiPtO4", "space_group": "Imma", "property": "magnetic ground state among collinear orders", "method": {"name": "r²SCAN+U (U = 2.4 eV on Ni)", "program": "dft", "known_error": "On oxides and halides with a U in our tests, it told rightly whether a magnet has a net moment or is an antiferromagnet in 158 of 184, missed measured ordered moments by 0.3 μB on average, and gave an order to 10 of 11 that really have none. Its competing phases and elements may have used any of our builds. Put on one zero, their energies agreed within 0.13 meV per atom in nine of ten, but about one magnetic run in fifty ended in another state."}, "notes": ["The moments are spins alone, and a site's is that within a sphere whose radius is about 0.4 of its atom's shortest bond.", "A label such as O1 counts that element's sites, in the structure's order.", "The values with spin–orbit coupling rest on a further run, with no atom moved and the spins started along c. All the others leave it out.", "The polarisation is averaged over about 0.1 eV."], "caution": "Some of these results are doubtful; see the notes after them.", "structure": {"cell": {"a": 5.911, "b": 6.299, "c": 8.957}, "sites": [["Ag", "4e", 0, 0.25, 0.6533], ["Ni", "4c", 0.25, 0.25, 0.25], ["Pt", "4a", 0, 0, 0], ["O", "8h", 0, 0.0465, 0.222], ["O", "8i", 0.2163, 0.25, 0.0129]], "relaxed_in": "r²SCAN+U (U = 2.4 eV on Ni)", "starting_structure": "a calculated one from the Alexandria database"}, "values": {"magnetic_order": "ferromagnetic", "kind_of_order_is_decided_in_this_method": true, "net_moment_μB_per_formula_unit": 1.0, "magnetisation_T": 0.14, "site_moments_μB": {"Ag": -0.15, "Ni": 1.41, "Pt": -0.07, "O1": -0.12}, "spin_polarisation_at_fermi_level_percent": 100, "whole_band_gap_of_the_insulating_spin_eV": 1.85, "with_spin_orbit": {"sizes_of_spin_moments_μB": {"Ni": 1.42}, "net_spin_moment_μB_per_formula_unit": 1.01}, "without_it_on_the_same_k_points": {"sizes_of_spin_moments_μB": {"Ni": 1.41}, "net_spin_moment_μB_per_formula_unit": 1.0}, "list_of_orders": [{"order": "parallel spins", "energy_meV_per_magnetic_atom": 0}, {"order": "spins opposed in none of the Ni–Ni pairs at 2.96 Å, half at 5.48 Å and none at 6.30 Å", "energy_meV_per_magnetic_atom": 8.3}, {"order": "spins opposed in none of the Ni–Ni pairs at 2.96 Å, all at 5.48 Å and none at 6.30 Å", "energy_meV_per_magnetic_atom": 15.3}, {"order": "spins opposed in half of the Ni–Ni pairs at 2.96 Å, half at 5.48 Å and none at 6.30 Å", "energy_meV_per_magnetic_atom": 17.4}, {"order": "spins opposed in all of the Ni–Ni pairs at 2.96 Å, all at 5.48 Å and none at 6.30 Å", "energy_meV_per_magnetic_atom": 23}]}, "ground_state": {"method": "r²SCAN+U", "program": "dft", "energy_above_hull_meV_per_atom": 24}, "notes_on_the_results": {"notes": ["By their coarse meshes of k-points, the list's energies can be several meV off.", "This is the lowest state found from 14 collinear starts. The list's distances and energies, per Ni, are from rougher runs with fewer k-points, on the structure relaxed from parallel spins. With the two compared states relaxed and with the full k-points, the best other state of short period (spins opposed in none of the pairs at 2.96 Å, all at 5.48 Å and none at 6.30 Å) lies 14.9 meV per Ni higher. An order that turns over less often, as with two layers up and two down, or unevenly, as with one spin in four, lies closer to parallel spins, at +7.7 meV per Ni with the full k-points, but isn't counted as the best other state. The list leaves out further states, from +22 up.", "The electrons with a U may settle in several states, and this is the lowest that a search found in this cell.", "It is a half-metal, with its gap in the minority spin.", "The crystal comes out as a metal with its U, which suits insulators: a U favours moments, and an order of charges or orbitals that would open a gap can be missed."]}}